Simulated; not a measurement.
{"formula": "Ca3GeN", "space_group": "Pm-3m", "property": "magnetic ground state among collinear orders", "method": {"name": "r²SCAN", "program": "dft", "known_error": "On metals with no moment on V to Ni or in an f shell in our tests, it told rightly whether a magnet has a net moment or is an antiferromagnet in 4 of 7, gave moments to 7 of 18 that have no magnetic order, and made weak magnets' moments several times too large."}, "notes": ["The moments are spins alone, and a site's is that within a sphere whose radius is about 0.4 of its atom's shortest bond."], "caution": "Some of these results are doubtful; see the notes after them.", "structure": {"cell": {"a": 4.792}, "sites": [["Ca", "3c", 0, 0.5, 0.5], ["Ge", "1a", 0, 0, 0], ["N", "1b", 0.5, 0.5, 0.5]], "relaxed_in": "r²SCAN", "starting_structure": "a measured one from the Crystallography Open Database"}, "values": {"magnetic_order": "ferromagnetic", "kind_of_order_is_decided_in_this_method": false, "net_moment_μB_per_formula_unit": 0.56, "magnetisation_T": 0.059, "site_moments_μB": {"Ge": 0.3}, "spin_polarisation_at_fermi_level_percent": -44, "list_of_orders": [{"order": "parallel spins", "energy_meV_per_magnetic_atom": 0}, {"order": "spins opposed in 1/3 of the Ge–Ge pairs at 4.79 Å (0.2 μB on Ge)", "energy_meV_per_magnetic_atom": 2.3}, {"order": "no moments", "energy_meV_per_magnetic_atom": 7.1}]}, "ground_state": {"method": "r²SCAN", "program": "dft", "energy_above_hull_meV_per_atom": 0}, "notes_on_the_results": {"notes": ["By their coarse meshes of k-points, the list's energies can be several meV off.", "The polarisation is averaged over about 0.1 eV, and is negative since it favours the minority spin.", "The magnetic order is undecided, since the lowest states are too close to rank with confidence. The values are for one of them. DFT often gives a metal weak moments that the real one lacks, so this one's may not be real.", "This is the lowest state found from five collinear starts. The list's distances and energies, per Ge, are from rougher runs with fewer k-points, on the structure relaxed from parallel spins."]}}